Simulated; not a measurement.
{"formula": "ScCoPtIn", "space_group": "F-43m", "property": "magnetic ground state among collinear orders", "method": {"name": "r²SCAN", "program": "dft", "known_error": "On metals of V to Ni other than oxides and halides in our tests, it told rightly whether a magnet has a net moment or is an antiferromagnet in 82 of 96, made strong magnets' net moments 14% too large on average, and gave moments to 13 of 22 that have no magnetic order. Its competing phases and elements may have used any of our builds. Put on one zero, their energies agreed within 0.13 meV per atom in nine of ten, but about one magnetic run in fifty ended in another state."}, "notes": ["The moments are spins alone, and a site's is that within a sphere whose radius is about 0.4 of its atom's shortest bond.", "The values with spin–orbit coupling rest on a further run, with no atom moved and the spins started along c. All the others leave it out.", "r²SCAN puts the magnetic metals Cr, Fe and Co too low in energy beside many of their compounds, so one that has been made can seem unstable, most of all where that element is among its competing phases.", "Plain r²SCAN's moments in the antiferromagnetic metals that we tested were about right where the measured ones are large, but 1 to 2 μB too high where those are about 2 μB or less. Plain r²SCAN also gives moments, small or large, to many metals that have no magnetic order."], "caution": "Some of these results are doubtful; see the notes after them.", "structure": {"cell": {"a": 6.425}, "sites": [["Sc", "4a", 0, 0, 0], ["Co", "4c", 0.25, 0.25, 0.25], ["Pt", "4d", 0.75, 0.75, 0.75], ["In", "4b", 0.5, 0.5, 0.5]], "relaxed_in": "r²SCAN", "starting_structure": "a calculated one from the Open Quantum Materials Database"}, "values": {"magnetic_order": "antiferromagnetic", "kind_of_order_is_decided_in_this_method": true, "net_moment_μB_per_formula_unit": 0.0, "site_moments_μB": {"Co": [1.67, -1.67], "Pt": [0.05, -0.05]}, "with_spin_orbit": {"sizes_of_spin_moments_μB": {"Co": 1.67}}, "without_it_on_the_same_k_points": {"sizes_of_spin_moments_μB": {"Co": 1.67}}, "list_of_orders": [{"order": "the ground state's order (spins opposed in 2/3 of the Co–Co pairs at 4.54 Å and none at 6.42 Å)", "energy_meV_per_magnetic_atom": -39}, {"order": "parallel spins", "energy_meV_per_magnetic_atom": 0}, {"order": "spins opposed in 2/3 of the Co–Co pairs at 4.54 Å and 1/3 at 6.42 Å", "energy_meV_per_magnetic_atom": 31}, {"order": "spins opposed in half of the Co–Co pairs at 4.54 Å and all at 6.42 Å", "energy_meV_per_magnetic_atom": 146}]}, "ground_state": {"method": "r²SCAN", "program": "dft", "energy_above_hull_meV_per_atom": 66}, "notes_on_the_results": {"notes": ["By their coarse meshes of k-points, the list's energies can be several meV off.", "Spins are opposed in 2/3 of the Co–Co pairs at 4.54 Å and in none at 6.42 Å. The spins form alternating (100) layers, 3.2 Å apart.", "This is the lowest state found from five collinear starts. The list's distances and energies, per Co, are from rougher runs with fewer k-points, on the structure relaxed from parallel spins. With the two compared states relaxed and with the full k-points, this state lies 38 meV per Co below parallel spins. The list leaves out the state without moments, which lies at +618.", "In its magnetic order, a distortion strains the crystal by up to 0.2%, which is averaged out in the structure that is given."]}}